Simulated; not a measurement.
{"material": "Hf0.25Zr0.75O2 with Ba on 6.25% of the cation sites and compensating vacancies on 3.12% of the O sites, stress-free", "wanted": "its permittivity, stiffness and piezoelectric constants", "series": ["Fluorite oxides with 2 Ba on cation sites and 2 anion vacancies, in a cell of 32 formula units, stress-free: the host changes", "Hf0.25Zr0.75O2 with 2 X on cation sites and 2 anion vacancies, in a cell of 32 formula units, stress-free: the element X changes", "Hf0.25Zr0.75O2 with n Ba on cation sites and n anion vacancies, in a cell of 32 formula units, stress-free: the number n changes"], "method": "Plane-wave PAW DFT in our DFT code, at 0 K, in a neutral periodic cell of 32 formula units, Zr23Hf7Ba2O62, with a smooth cutoff centred at 570 eV (510 in HSE06). Structures were searched with the learned potential PET-MAD, and relaxed on the forces of r²SCAN+rVV10. The cations are in one fixed quasi-random arrangement. Vacancies and guest anions are on the lowest sites that a search of each stress-free phase found. The search for the tetragonal phase leans against forms in which Hf and Zr lose their eighth bond, so such a form can lie lower. The cell's edges are relaxed and its angles held, but for the monoclinic one. Values in r²SCAN, PBEsol, LDA and HSE06 are each relaxed again in that functional, on its own lattice. Gaps are between the last filled and the first empty level on four k-points that include Γ, after a search for lower electronic states. Optical permittivities and Born charges are by perturbation theory, on k-points that our DFT code refines. The ions' harmonic response, the stiffness and the Berry phases are by finite differences on the k-point (¼, ¼, ¼), and in HSE06 on those four points.", "definitions": "Permittivities are relative and at fixed strain, stiffnesses are at fixed field, and piezoelectric constants are the proper ones. All are those of one domain, with no part from moving walls, hopping defects or a change of phase. Axes 1, 2 and 3 are x, y and z, which lie along or near each cell's a, b and c. In the polar phase a is the long axis, and c points along the polarisation as counted from the fluorite structure. The tetragonal phase has a cell like the fluorite's, and its fourfold axis is that of its largest shift, which is usually a. d33f is along c, with the plane across it clamped. A mean is a third of the trace. The effective polar frequency is that at which one vibration with all the Born charges' strength would give the ions' part of the permittivity. The shifts are means along axis 3, for a field or a strain along it, and linearity is tested only there. Coordinations are Hoppe's effective ones.", "known_errors": ["Mean errors of r²SCAN+rVV10 against measurements at room temperature, with marks that were set beforehand: monoclinic and polar fluorites' static permittivity, 17% on 4 values (mark 25%); bulk yttria-stabilised zirconia's static permittivity, 21% on 4 values (mark 20%) and 44% on 1 change with doping, which misses; doped tetragonal and cubic films' static permittivity, 41% on 6 values (mark 25%), which misses; yttria-stabilised zirconia's optical permittivity, 9% on 1 value (mark 10%).", "For HfO2 and its alloys alone, the sizes were off by these amounts: static permittivity −31 to +145% (8 values).", "For ZrO2 and its alloys alone, the sizes were off by these amounts: static permittivity −11 to +27% (6 values); optical permittivity +9% (1 value).", "Laboratories differ by up to about half on these permittivities. Stiffnesses, piezoelectric constants, strained films and uncompensated vacancies weren't checked against measurements.", "Against denser k-meshes, in one or two doped cells, the semilocal permittivities, stiffnesses and e33 moved by 0.2% at most, and the shears' e by under 2%, but the one k-point splits tetragonal HfO2's two equal principal values by up to 6%.", "In 16 polar cells VASP, along our DFT code's patterns of shifts, differed on average by 2.9% in the ions' part of ε33, 3.7% in e33 and 0.6% in C33.", "In 3 doped hafnias, the standard deviation between two or three quasi-random arrangements was 0 to 2% in the monoclinic phase's mean static permittivity, 1 to 5% in the polar one's, 18 to 39% in the tetragonal one's and 7 to 43% in e33.", "In 5 doped zirconias, the standard deviation between two or three quasi-random arrangements was 0 to 1% in the monoclinic phase's mean static permittivity, 1 to 10% in the polar one's, 2 to 7% in the tetragonal one's and 3 to 32% in e33."], "doubts": ["Some of these results are doubtful; see the notes after them."], "phases": {"polar orthorhombic (Pca2₁)": {"mean_static_permittivity": {"r²SCAN+rVV10": 24.7, "r²SCAN": 25.8, "PBEsol": 26.2, "LDA": 24.4, "HSE06": 25.4}, "static_permittivity_11_22_33": {"r²SCAN+rVV10": [22.1, 24.6, 27.4], "r²SCAN": [23.1, 25.8, 28.5], "PBEsol": [23.6, 26.5, 28.4], "LDA": [21.8, 24.7, 26.7], "HSE06": [23.2, 25.0, 28.0]}, "mean_optical_permittivity": {"r²SCAN+rVV10": 4.91, "r²SCAN": 4.88, "PBEsol": 5.35, "LDA": 5.35, "HSE06": 4.55}, "e33_C_per_m2": {"r²SCAN+rVV10": -1.65, "r²SCAN": -1.47, "PBEsol": -1.59, "LDA": -1.86, "HSE06": -1.46}, "e31_C_per_m2": {"r²SCAN+rVV10": -1.57, "r²SCAN": -1.85, "PBEsol": -1.5, "LDA": -1.16, "HSE06": -1.94}, "e32_C_per_m2": {"r²SCAN+rVV10": -2.13, "r²SCAN": -2.17, "PBEsol": -2.07, "LDA": -2.01, "HSE06": -2.19}, "e15_C_per_m2": {"r²SCAN+rVV10": -0.33, "r²SCAN": -0.45, "PBEsol": -0.35, "LDA": -0.21, "HSE06": -0.57}, "e24_C_per_m2": {"r²SCAN+rVV10": 0.5, "r²SCAN": 0.48, "PBEsol": 0.53, "LDA": 0.54, "HSE06": 0.37}, "d33_pm_per_V": {"r²SCAN+rVV10": -3.0, "r²SCAN": -2.1, "PBEsol": -3.0, "LDA": -4.3, "HSE06": -2.1}, "d31_pm_per_V": {"r²SCAN+rVV10": -1.9, "r²SCAN": -3.4, "PBEsol": -1.7, "LDA": 0.1, "HSE06": -4.0}, "d32_pm_per_V": {"r²SCAN+rVV10": -5.2, "r²SCAN": -5.2, "PBEsol": -5.2, "LDA": -5.0, "HSE06": -5.1}, "d15_pm_per_V": {"r²SCAN+rVV10": -4.3, "r²SCAN": -6.5, "PBEsol": -5.0, "LDA": -2.6, "HSE06": -9.1}, "d24_pm_per_V": {"r²SCAN+rVV10": 5.7, "r²SCAN": 5.6, "PBEsol": 6.5, "LDA": 6.3, "HSE06": 4.1}, "d33f_pm_per_V": {"r²SCAN+rVV10": -5.18, "r²SCAN": -4.67, "PBEsol": -5.21, "LDA": -5.85, "HSE06": -4.55}, "C11_C22_C33_GPa": {"r²SCAN+rVV10": [343, 316, 328], "r²SCAN": [321, 315, 331], "PBEsol": [329, 306, 318], "LDA": [364, 321, 326], "HSE06": [313, 325, 342]}, "C23_C13_C12_GPa": {"r²SCAN+rVV10": [103, 101, 125], "r²SCAN": [103, 92, 113], "PBEsol": [101, 100, 122], "LDA": [106, 116, 141], "HSE06": [103, 88, 109]}, "C44_C55_C66_GPa": {"r²SCAN+rVV10": [84, 78, 102], "r²SCAN": [81, 70, 95], "PBEsol": [78, 71, 95], "LDA": [84, 81, 105], "HSE06": [82, 66, 91]}, "Hill_bulk_and_shear_moduli_GPa": {"r²SCAN+rVV10": [182, 95], "r²SCAN": [175, 91], "PBEsol": [177, 90], "LDA": [192, 96], "HSE06": [174, 91]}, "gap_eV": {"r²SCAN+rVV10": 4.18, "r²SCAN": 4.2, "PBEsol": 3.66, "LDA": 3.64, "HSE06": 5.3}, "lattice_constants_A": {"r²SCAN+rVV10": [5.307, 5.045, 5.134], "r²SCAN": [5.323, 5.06, 5.151], "PBEsol": [5.293, 5.04, 5.124], "LDA": [5.248, 5.001, 5.08], "HSE06": [5.309, 5.055, 5.141]}, "what_explains_them_in_r²SCAN+rVV10": {"volume_per_cation_site_A3": 34.36, "density_g_per_cm3": 6.969, "by_element": {"Ba": {"coordination": 6.8, "bond_A": 2.612, "bader_charge_e": 1.54, "mean_born_charge_e": 2.85, "shift_against_O_pm_per_MV_per_cm": 0.55, "shift_against_O_pm_per_percent_of_strain": -1.68}, "Zr": {"coordination": 6.5, "bond_A": 2.14, "bader_charge_e": 2.68, "mean_born_charge_e": 5.3, "shift_against_O_pm_per_MV_per_cm": 1.0, "shift_against_O_pm_per_percent_of_strain": -1.24}, "Hf": {"coordination": 6.6, "bond_A": 2.125, "bader_charge_e": 2.72, "mean_born_charge_e": 5.25, "shift_against_O_pm_per_MV_per_cm": 0.94, "shift_against_O_pm_per_percent_of_strain": -1.09}, "O": {"coordination": 3.2, "bond_A": 2.137, "bader_charge_e": -1.35, "mean_born_charge_e": -2.65}}, "largest_shear_stress_that_the_held_shape_leaves_GPa": 0.2, "anions'_mean_polar_shift_A": 0.297, "vacancies'_and_guest_anions'_sites": [{"what": "anion vacancy", "bonded_sites": ["Ba", "Hf", "Zr"], "nearest_dopant_A": 2.0, "nearest_vacancy_A": 7.0}, {"what": "anion vacancy", "bonded_sites": ["Ba", "Zr", "Zr"], "nearest_dopant_A": 2.0, "nearest_vacancy_A": 7.0}], "effective_polar_frequency_per_cm": 294, "ions'_part_of_the_permittivity_33": {"linear": 22.6, "between fields of ±1 MV/cm": 22.6}, "with_the_ions_clamped": {"e33_C_per_m2": 0.55, "C33_GPa": 398}, "ions'_part_of_e33_C_per_m2": {"linear": -2.2, "between strains of ±0.5%": -2.2}}}, "tetragonal (P4₂/nmc)": {"mean_static_permittivity": {"r²SCAN+rVV10": 35.8, "r²SCAN": 39.4, "PBEsol": 38.4, "LDA": 32.8, "HSE06": 37.9}, "static_permittivity's_principal_values": {"r²SCAN+rVV10": [29.0, 34.9, 43.7], "r²SCAN": [30.0, 38.3, 49.8], "PBEsol": [30.8, 37.4, 47.1], "LDA": [28.4, 31.6, 38.3], "HSE06": [29.8, 36.5, 47.4]}, "mean_optical_permittivity": {"r²SCAN+rVV10": 4.94, "r²SCAN": 4.91, "PBEsol": 5.38, "LDA": 5.38, "HSE06": 4.58}, "Hill_bulk_and_shear_moduli_GPa": {"r²SCAN+rVV10": [190, 56]}, "gap_eV": {"r²SCAN+rVV10": 4.45, "r²SCAN": 4.46, "PBEsol": 3.96, "LDA": 3.83, "HSE06": 5.63}, "lattice_constants_A": {"r²SCAN+rVV10": [5.173, 5.113, 5.175], "r²SCAN": [5.19, 5.125, 5.193], "PBEsol": [5.16, 5.103, 5.163], "LDA": [5.098, 5.074, 5.12], "HSE06": [5.176, 5.112, 5.178]}, "share_of_Hf_and_Zr_with_eight_bonds_of_those_that_vacancies_allow": {"r²SCAN+rVV10": 0.58, "r²SCAN": 0.53, "PBEsol": 0.53, "LDA": 0.58, "HSE06": 0.62}, "what_explains_them_in_r²SCAN+rVV10": {"volume_per_cation_site_A3": 34.22, "density_g_per_cm3": 6.996, "by_element": {"Ba": {"coordination": 7.7, "bond_A": 2.628, "bader_charge_e": 1.55, "mean_born_charge_e": 2.81, "shift_against_O_pm_per_MV_per_cm": 0.59}, "Zr": {"coordination": 6.6, "bond_A": 2.146, "bader_charge_e": 2.69, "mean_born_charge_e": 5.38, "shift_against_O_pm_per_MV_per_cm": 2.33}, "Hf": {"coordination": 6.4, "bond_A": 2.132, "bader_charge_e": 2.73, "mean_born_charge_e": 5.28, "shift_against_O_pm_per_MV_per_cm": 1.33}, "O": {"coordination": 3.3, "bond_A": 2.15, "bader_charge_e": -1.35, "mean_born_charge_e": -2.68}}, "largest_shear_stress_that_the_held_shape_leaves_GPa": 1.1, "anions'_mean_tetragonal_shift_along_a_b_c_A": [0.16, 0.02, 0.16], "vacancies'_and_guest_anions'_sites": [{"what": "anion vacancy", "bonded_sites": ["Ba", "Zr", "Zr", "Zr"], "nearest_dopant_A": 2.4, "nearest_vacancy_A": 5.1}, {"what": "anion vacancy", "bonded_sites": ["Ba", "Zr", "Zr", "Zr"], "nearest_dopant_A": 2.1, "nearest_vacancy_A": 5.1}], "effective_polar_frequency_per_cm": 236, "ions'_part_of_the_permittivity_33": {"linear": 28.3, "between fields of ±1 MV/cm": 46.9}}}, "monoclinic (P2₁/c)": {"mean_static_permittivity": {"r²SCAN+rVV10": 19.7, "r²SCAN": 20.2, "PBEsol": 20.7, "LDA": 19.4, "HSE06": 19.6}, "static_permittivity's_principal_values": {"r²SCAN+rVV10": [16.3, 21.2, 21.5], "r²SCAN": [16.8, 21.9, 22.0], "PBEsol": [17.1, 22.4, 22.7], "LDA": [16.0, 20.8, 21.4], "HSE06": [16.7, 21.0, 21.1]}, "mean_optical_permittivity": {"r²SCAN+rVV10": 4.79, "r²SCAN": 4.74, "PBEsol": 5.18, "LDA": 5.19, "HSE06": 4.41}, "Hill_bulk_and_shear_moduli_GPa": {"r²SCAN+rVV10": [153, 88]}, "gap_eV": {"r²SCAN+rVV10": 4.24, "r²SCAN": 4.22, "PBEsol": 3.69, "LDA": 3.7, "HSE06": 5.32}, "lattice_constants_A": {"r²SCAN+rVV10": [5.288, 5.1, 5.282], "r²SCAN": [5.324, 5.128, 5.284], "PBEsol": [5.295, 5.105, 5.266], "LDA": [5.238, 5.058, 5.231], "HSE06": [5.328, 5.135, 5.262]}, "what_explains_them_in_r²SCAN+rVV10": {"angles_deg": [90.0, 90.0, 98.4], "volume_per_cation_site_A3": 35.24, "density_g_per_cm3": 6.795, "by_element": {"Ba": {"coordination": 5.9, "bond_A": 2.573, "bader_charge_e": 1.54, "mean_born_charge_e": 2.88, "shift_against_O_pm_per_MV_per_cm": 0.71}, "Zr": {"coordination": 6.5, "bond_A": 2.136, "bader_charge_e": 2.67, "mean_born_charge_e": 5.22, "shift_against_O_pm_per_MV_per_cm": 0.61}, "Hf": {"coordination": 6.7, "bond_A": 2.13, "bader_charge_e": 2.72, "mean_born_charge_e": 5.22, "shift_against_O_pm_per_MV_per_cm": 0.57}, "O": {"coordination": 3.3, "bond_A": 2.137, "bader_charge_e": -1.35, "mean_born_charge_e": -2.62}}, "largest_shear_stress_that_the_held_shape_leaves_GPa": 0.3, "vacancies'_and_guest_anions'_sites": [{"what": "anion vacancy", "bonded_sites": ["Ba", "Zr", "Zr"], "nearest_dopant_A": 2.1, "nearest_vacancy_A": 7.5}, {"what": "anion vacancy", "bonded_sites": ["Ba", "Zr", "Zr"], "nearest_dopant_A": 2.1, "nearest_vacancy_A": 7.5}], "effective_polar_frequency_per_cm": 333, "ions'_part_of_the_permittivity_33": {"linear": 16.3, "between fields of ±1 MV/cm": 16.3}}}}, "changes": {"from": "Hf0.25Zr0.75O2, stress-free", "the polar phase's mean static permittivity": {"r²SCAN+rVV10": 0.8, "r²SCAN": 1.1, "PBEsol": 0.9, "LDA": 0.8, "HSE06": 1.7, "methods_agree_on_the_sign": "yes"}, "the polar phase's e33, in C/m²": {"r²SCAN+rVV10": -0.06, "r²SCAN": -0.04, "PBEsol": -0.09, "LDA": -0.17, "HSE06": -0.08, "methods_agree_on_the_sign": "yes"}, "the polar phase's d33 with its plane clamped, in pm/V": {"r²SCAN+rVV10": -1.03, "r²SCAN": -0.98, "PBEsol": -1.16, "LDA": -1.4, "HSE06": -1.12, "methods_agree_on_the_sign": "yes"}, "the tetragonal phase's mean static permittivity": {"r²SCAN+rVV10": -17.7, "r²SCAN": -25.8, "PBEsol": -18.2, "LDA": -10.0, "HSE06": -19.0, "methods_agree_on_the_sign": "yes"}, "the monoclinic phase's mean static permittivity": {"r²SCAN+rVV10": 0.6, "r²SCAN": 0.7, "PBEsol": 0.7, "LDA": 0.4, "HSE06": 0.9, "methods_agree_on_the_sign": "yes"}}, "r²SCAN+rVV10_structure_of_the_polar_phase": {"cell_A": [[10.614, 0.0, 0.0], [0.0, 10.089, 0.0], [0.0, 0.0, 10.267]], "fractional_positions": {"Ba": "0.0078 0.0332 0.0083; 0.7431 0.5293 0.7604", "Zr": "0.9805 0.9871 0.5037; 0.0194 0.7554 0.7541; 0.9891 0.4788 0.9986; 0.9807 0.4915 0.4997; 0.0095 0.2594 0.7395; 0.0109 0.2654 0.2704; 0.7671 0.9801 0.7442; 0.7646 0.9926 0.2548; 0.7454 0.7656 0.0209; 0.7338 0.7603 0.4908; 0.7671 0.4890 0.2496; 0.7302 0.2531 0.0000; 0.4866 0.9838 0.9965; 0.4809 0.9898 0.4964; 0.4853 0.4853 0.5012; 0.5162 0.2519 0.7473; 0.5155 0.2558 0.2502; 0.2585 0.9871 0.7529; 0.2298 0.7558 0.4985; 0.2640 0.4876 0.7430; 0.2676 0.4893 0.2469; 0.2548 0.2624 0.9868; 0.2350 0.2531 0.4956", "Hf": "0.0202 0.7534 0.2479; 0.7300 0.2568 0.5016; 0.4987 0.7650 0.7393; 0.5151 0.7550 0.2464; 0.4903 0.4898 0.0032; 0.2654 0.9851 0.2518; 0.2373 0.7522 0.9994", "O": "0.8551 0.8338 0.8673; 0.8797 0.8404 0.6226; 0.8696 0.8534 0.3755; 0.8800 0.8423 0.1354; 0.9617 0.5834 0.8262; 0.8184 0.5895 0.5287; 0.9392 0.5795 0.3033; 0.8142 0.5785 0.0520; 0.8840 0.3201 0.8874; 0.8809 0.3508 0.6195; 0.8642 0.3508 0.3780; 0.8864 0.3466 0.1316; 0.9350 0.0751 0.7643; 0.8057 0.0766 0.5476; 0.9370 0.0856 0.3057; 0.7925 0.0879 0.0790; 0.6139 0.8595 0.8754; 0.6261 0.8885 0.6260; 0.6115 0.8894 0.3742; 0.6307 0.8949 0.1288; 0.5741 0.6514 0.5800; 0.6844 0.6625 0.3069; 0.5731 0.6552 0.0707; 0.6045 0.3702 0.8858; 0.6209 0.3798 0.6190; 0.6183 0.3941 0.3742; 0.6348 0.3901 0.1272; 0.6775 0.1393 0.8244; 0.5655 0.1494 0.5710; 0.6781 0.1587 0.3229; 0.5502 0.1545 0.0725; 0.3661 0.8533 0.8724; 0.3757 0.8564 0.6212; 0.3650 0.8493 0.3718; 0.3886 0.8540 0.1209; 0.4676 0.5904 0.8233; 0.3244 0.5925 0.5726; 0.4333 0.5864 0.3168; 0.3215 0.5841 0.0683; 0.3703 0.3630 0.8678; 0.3805 0.3501 0.6213; 0.3659 0.3537 0.3709; 0.3871 0.3542 0.1215; 0.4233 0.0907 0.8262; 0.3126 0.0881 0.5722; 0.4285 0.0882 0.3212; 0.2928 0.0832 0.0686; 0.1260 0.8782 0.8724; 0.1297 0.8939 0.6238; 0.1150 0.8908 0.3766; 0.1477 0.8702 0.1362; 0.2022 0.6557 0.8183; 0.0706 0.6537 0.5739; 0.1844 0.6524 0.3253; 0.0776 0.6408 0.0763; 0.1270 0.3904 0.8743; 0.1345 0.3892 0.6240; 0.1193 0.3974 0.3754; 0.1319 0.3514 0.1205; 0.1720 0.1511 0.8288; 0.0627 0.1644 0.5481; 0.1804 0.1545 0.3125"}}, "notes_on_the_results": {"doubts": ["In every method the tetragonal cell has distorted with the cell's own period, and only 53 to 62% of the Hf and Zr that could have eight bonds keep them. That can halve its permittivity.", "The tetragonal phase's ions don't respond linearly to fields of ±1 MV/cm in r²SCAN+rVV10, so its linear values may hold only for much smaller ones."]}, "run_times": ["one phase's search with PET-MAD, and its r²SCAN+rVV10 relaxations in our DFT code, 6 runs (94 atoms): 355 to 5,883 s each on 8 vCPUs (AMD EPYC, Intel Xeon).", "r²SCAN+rVV10 relaxations and responses to fields and strains, for 3 phases, in our DFT code (94 atoms): 2,857 s on 16 vCPUs (AMD EPYC).", "the phases relaxed again in r²SCAN, in our DFT code, with steps from PET-MAD (94 atoms): 153 s on 8 vCPUs (Intel Xeon).", "r²SCAN relaxations and responses to fields and strains, for 3 phases, in our DFT code (94 atoms): 2,495 s on 16 vCPUs (Intel Xeon).", "the phases relaxed again in PBEsol, in our DFT code, with steps from PET-MAD (94 atoms): 159 s on 8 vCPUs (Intel Xeon).", "PBEsol relaxations and responses to fields and strains, for 3 phases, in our DFT code (94 atoms): 1,849 s on 16 vCPUs (Intel Xeon).", "the phases relaxed again in LDA, in our DFT code, with steps from PET-MAD (94 atoms): 214 s on 8 vCPUs (Intel Xeon).", "LDA relaxations and responses to fields and strains, for 3 phases, in our DFT code (94 atoms): 1,403 s on 16 vCPUs (Intel Xeon).", "HSE06 relaxations and responses to fields and strains, for 3 phases, in our DFT code (94 atoms): 443 s on one H100."]}